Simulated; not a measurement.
{"formula": "Sr2DyMoO6", "space_group": "P2_1/c", "property": "infrared spectrum", "method": {"name": "r²SCAN+U (U = 2.7 eV on Mo), from the harmonic vibrations at Γ and the Born charges, with those charges from Berry phases, and with the electronic permittivity in HSE06", "program": "our DFT code", "known_error": "In our tests of r²SCAN on 200 measured infrared and Raman lines of 41 crystals, half of the frequencies were within 1.6% and nine in ten within 7%, soft ones worst, but no intensity was compared with a measurement; none of those tests used our PAW files with 4f in the core or was on a magnet."}, "notes": ["In our tests HSE06's electronic permittivity was 5% below the measured one in MnO, and 7 to 25% below PBEsol+U's in four oxides.", "By symmetry, the optical modes are 12Ag + 12Bg, seen in Raman spectra alone; and 17Au + 16Bu, seen in infrared spectra alone.", "Only a few kinds of bond are examined in naming a mode's motion, so it may also stretch others.", "The lines are at their harmonic, transverse frequencies. Stability away from Γ wasn't calculated. Intensities are areas, averaged over directions and for a mole of the formula as it's written. A relative one has the largest as 100, and is null where symmetry forbids the line. Brackets give the direction of the field that is absorbed. Only the main shares of the kinetic energy are given.", "The remaining notes are on the crystal's structure and ground state.", "Dy is calculated as trivalent, with its 4f electrons held in the core, so their moment and levels are left out. Its PAW file is pslibrary's, regenerated with an added f projector that was set by agreement with VASP.", "The gap in r²SCAN+U may be too narrow, but a U on Mo or W can also open a gap in a crystal that is really a metal.", "r²SCAN+U can choose the wrong magnetic order, or give one to a crystal that really has none.", "A U can give moments to a compound with one d electron that really has none, as it does the metal SrVO₃, and VO₂, whose ions really pair."], "values": {"infrared_active_lines": 33, "strongest_line_cm-1": 530, "its_intensity_km_per_mol": 1579, "total_intensity_km_per_mol": 12138, "highest_polar_longitudinal_frequency_cm-1": 730, "lines": [{"frequency_cm-1": 84, "symmetry": "Bu (⊥ b)", "relative_intensity": 4, "raman_active": false, "kinetic_energy": "Sr 47%, Dy 44%"}, {"frequency_cm-1": 86, "symmetry": "Au (∥ b)", "relative_intensity": 1, "raman_active": false, "kinetic_energy": "Dy 44%, Sr 42%"}, {"frequency_cm-1": 101, "symmetry": "Ag", "relative_intensity": null, "raman_active": true, "kinetic_energy": "Sr 83%, O 17%"}, {"frequency_cm-1": 101, "symmetry": "Au (∥ b)", "relative_intensity": 5, "raman_active": false, "kinetic_energy": "Sr 67%, Mo 18%"}, {"frequency_cm-1": 107, "symmetry": "Bu (⊥ b)", "relative_intensity": 2, "raman_active": false, "kinetic_energy": "Mo 32%, Sr 29%, Dy 20%"}, {"frequency_cm-1": 109, "symmetry": "Au (∥ b)", "relative_intensity": 3, "raman_active": false, "kinetic_energy": "Sr 41%, Dy 36%"}, {"frequency_cm-1": 109, "symmetry": "Ag", "relative_intensity": null, "raman_active": true, "kinetic_energy": "Sr 60%, O 40%"}, {"frequency_cm-1": 112, "symmetry": "Bg", "relative_intensity": null, "raman_active": true, "kinetic_energy": "Sr 95%"}, {"frequency_cm-1": 120, "symmetry": "Bu (⊥ b)", "relative_intensity": 18, "raman_active": false, "kinetic_energy": "Sr 51%, O 25%, Dy 18%"}, {"frequency_cm-1": 122, "symmetry": "Au (∥ b)", "relative_intensity": 3, "raman_active": false, "kinetic_energy": "Dy 50%, Sr 22%, Mo 20%"}, {"frequency_cm-1": 128, "symmetry": "Ag", "relative_intensity": null, "raman_active": true, "kinetic_energy": "Sr 90%"}, {"frequency_cm-1": 141, "symmetry": "Au (∥ b)", "relative_intensity": 2, "raman_active": false, "kinetic_energy": "Sr 57%, Dy 33%"}, {"frequency_cm-1": 141, "symmetry": "Bu (⊥ b)", "relative_intensity": 6, "raman_active": false, "kinetic_energy": "Sr 56%, Dy 21%"}, {"frequency_cm-1": 141, "symmetry": "Bg", "relative_intensity": null, "raman_active": true, "kinetic_energy": "Sr 80%, O 20%"}, {"frequency_cm-1": 143, "symmetry": "Bg", "relative_intensity": null, "raman_active": true, "kinetic_energy": "Sr 68%, O 32%"}, {"frequency_cm-1": 150, "symmetry": "Bg", "relative_intensity": null, "raman_active": true, "kinetic_energy": "O 54%, Sr 46%"}, {"frequency_cm-1": 163, "symmetry": "Bg", "relative_intensity": null, "raman_active": true, "kinetic_energy": "O 99%", "motion": "turns MoO₆ groups"}, {"frequency_cm-1": 168, "symmetry": "Au (∥ b)", "relative_intensity": 28, "raman_active": false, "kinetic_energy": "O 53%, Dy 23%, Mo 21%"}, {"frequency_cm-1": 170, "symmetry": "Ag", "relative_intensity": null, "raman_active": true, "kinetic_energy": "Sr 57%, O 43%"}, {"frequency_cm-1": 180, "symmetry": "Bu (⊥ b)", "relative_intensity": 63, "raman_active": false, "kinetic_energy": "O 48%, Dy 28%"}, {"frequency_cm-1": 187, "symmetry": "Au (∥ b)", "relative_intensity": 0, "raman_active": false, "kinetic_energy": "O 55%, Dy 20%, Mo 17%"}, {"frequency_cm-1": 189, "symmetry": "Bu (⊥ b)", "relative_intensity": 24, "raman_active": false, "kinetic_energy": "Dy 52%, O 32%"}, {"frequency_cm-1": 200, "symmetry": "Au (∥ b)", "relative_intensity": 30, "raman_active": false, "kinetic_energy": "O 46%, Dy 29%, Mo 18%"}, {"frequency_cm-1": 203, "symmetry": "Bu (⊥ b)", "relative_intensity": 18, "raman_active": false, "kinetic_energy": "O 35%, Dy 34%, Mo 23%"}, {"frequency_cm-1": 228, "symmetry": "Ag", "relative_intensity": null, "raman_active": true, "kinetic_energy": "O 96%", "motion": "turns MoO₆ groups"}, {"frequency_cm-1": 239, "symmetry": "Bu (⊥ b)", "relative_intensity": 13, "raman_active": false, "kinetic_energy": "O 82%", "motion": "bends MoO₆ groups"}, {"frequency_cm-1": 240, "symmetry": "Au (∥ b)", "relative_intensity": 5, "raman_active": false, "kinetic_energy": "O 72%, Mo 18%", "motion": "bends MoO₆ groups"}, {"frequency_cm-1": 249, "symmetry": "Au (∥ b)", "relative_intensity": 0, "raman_active": false, "kinetic_energy": "O 65%, Mo 22%", "motion": "bends MoO₆ groups"}, {"frequency_cm-1": 255, "symmetry": "Ag", "relative_intensity": null, "raman_active": true, "kinetic_energy": "O 97%", "motion": "turns MoO₆ groups"}, {"frequency_cm-1": 259, "symmetry": "Bu (⊥ b)", "relative_intensity": 7, "raman_active": false, "kinetic_energy": "O 72%, Mo 21%", "motion": "bends MoO₆ groups"}, {"frequency_cm-1": 273, "symmetry": "Bg", "relative_intensity": null, "raman_active": true, "kinetic_energy": "O 93%", "motion": "turns MoO₆ groups"}, {"frequency_cm-1": 285, "symmetry": "Au (∥ b)", "relative_intensity": 19, "raman_active": false, "kinetic_energy": "O 90%", "motion": "bends MoO₆ groups"}, {"frequency_cm-1": 286, "symmetry": "Ag", "relative_intensity": null, "raman_active": true, "kinetic_energy": "O 97%", "motion": "bends MoO₆ groups"}, {"frequency_cm-1": 311, "symmetry": "Bu (⊥ b)", "relative_intensity": 23, "raman_active": false, "kinetic_energy": "O 59%, Mo 34%", "motion": "bends MoO₆ groups"}, {"frequency_cm-1": 323, "symmetry": "Au (∥ b)", "relative_intensity": 49, "raman_active": false, "kinetic_energy": "Mo 55%, O 39%", "motion": "bends MoO₆ groups"}, {"frequency_cm-1": 329, "symmetry": "Bg", "relative_intensity": null, "raman_active": true, "kinetic_energy": "O 99%", "motion": "bends MoO₆ groups"}, {"frequency_cm-1": 332, "symmetry": "Bu (⊥ b)", "relative_intensity": 63, "raman_active": false, "kinetic_energy": "O 57%, Mo 38%", "motion": "bends MoO₆ groups"}, {"frequency_cm-1": 347, "symmetry": "Bu (⊥ b)", "relative_intensity": 58, "raman_active": false, "kinetic_energy": "O 63%, Mo 34%", "motion": "bends MoO₆ groups"}, {"frequency_cm-1": 372, "symmetry": "Bu (⊥ b)", "relative_intensity": 3, "raman_active": false, "kinetic_energy": "O 64%, Mo 29%", "motion": "bends MoO₆ groups"}, {"frequency_cm-1": 379, "symmetry": "Au (∥ b)", "relative_intensity": 0, "raman_active": false, "kinetic_energy": "O 65%, Mo 28%", "motion": "bends MoO₆ groups"}, {"frequency_cm-1": 382, "symmetry": "Bg", "relative_intensity": null, "raman_active": true, "kinetic_energy": "O 99%", "motion": "bends MoO₆ groups"}, {"frequency_cm-1": 390, "symmetry": "Ag", "relative_intensity": null, "raman_active": true, "kinetic_energy": "O 100%", "motion": "bends MoO₆ groups"}, {"frequency_cm-1": 392, "symmetry": "Ag", "relative_intensity": null, "raman_active": true, "kinetic_energy": "O 100%", "motion": "bends MoO₆ groups"}, {"frequency_cm-1": 418, "symmetry": "Bg", "relative_intensity": null, "raman_active": true, "kinetic_energy": "O 100%", "motion": "bends MoO₆ groups"}, {"frequency_cm-1": 433, "symmetry": "Au (∥ b)", "relative_intensity": 5, "raman_active": false, "kinetic_energy": "O 84%", "motion": "bends MoO₆ groups"}, {"frequency_cm-1": 498, "symmetry": "Bu (⊥ b)", "relative_intensity": 32, "raman_active": false, "kinetic_energy": "O 96%", "motion": "stretches Mo–O antisymmetrically"}, {"frequency_cm-1": 501, "symmetry": "Au (∥ b)", "relative_intensity": 39, "raman_active": false, "kinetic_energy": "O 92%", "motion": "stretches Mo–O antisymmetrically"}, {"frequency_cm-1": 506, "symmetry": "Bu (⊥ b)", "relative_intensity": 78, "raman_active": false, "kinetic_energy": "O 96%", "motion": "stretches Mo–O antisymmetrically"}, {"frequency_cm-1": 510, "symmetry": "Au (∥ b)", "relative_intensity": 52, "raman_active": false, "kinetic_energy": "O 91%", "motion": "stretches Mo–O antisymmetrically"}, {"frequency_cm-1": 515, "symmetry": "Ag", "relative_intensity": null, "raman_active": true, "kinetic_energy": "O 100%", "motion": "stretches Mo–O antisymmetrically"}, {"frequency_cm-1": 530, "symmetry": "Au (∥ b)", "relative_intensity": 14, "raman_active": false, "kinetic_energy": "O 90%", "motion": "stretches Mo–O antisymmetrically"}, {"frequency_cm-1": 530, "symmetry": "Bu (⊥ b)", "relative_intensity": 100, "raman_active": false, "kinetic_energy": "O 94%", "motion": "stretches Mo–O antisymmetrically"}, {"frequency_cm-1": 542, "symmetry": "Bg", "relative_intensity": null, "raman_active": true, "kinetic_energy": "O 100%", "motion": "stretches Mo–O antisymmetrically"}, {"frequency_cm-1": 576, "symmetry": "Ag", "relative_intensity": null, "raman_active": true, "kinetic_energy": "O 100%", "motion": "stretches Mo–O antisymmetrically"}, {"frequency_cm-1": 684, "symmetry": "Bg", "relative_intensity": null, "raman_active": true, "kinetic_energy": "O 99%", "motion": "stretches Mo–O antisymmetrically"}, {"frequency_cm-1": 757, "symmetry": "Bg", "relative_intensity": null, "raman_active": true, "kinetic_energy": "O 100%", "motion": "stretches Mo–O symmetrically"}, {"frequency_cm-1": 783, "symmetry": "Ag", "relative_intensity": null, "raman_active": true, "kinetic_energy": "O 100%", "motion": "stretches Mo–O symmetrically"}]}, "structure": {"cell": {"a": 5.77, "b": 5.832, "c": 10.037, "beta": 124.49}, "sites": [["Sr", "4e", 0.2569, 0.0379, 0.7521], ["Dy", "2a", 0, 0, 0], ["Mo", "2d", 0.5, 0, 0.5], ["O", "4e", 0.189, 0.0207, 0.2638], ["O", "4e", 0.2641, 0.6876, 0.0349], ["O", "4e", 0.3485, 0.2192, 0.0415]], "relaxed_in": "r²SCAN+U (U = 2.7 eV on Mo)", "starting_structure": "a calculated one from the Materials Project"}, "ground_state": {"method": "r²SCAN+U", "program": "our DFT code", "energy_above_hull_meV_per_atom": 0, "magnetic_order_without_4f_moments": "ferromagnetic"}, "notes_on_the_results": {"notes": ["The Born charges, as means over directions and each element's atoms, are 2.49 for Sr, 4.77 for Dy, 6.50 for Mo and −2.71 for O. A line's dipole needn't follow from the mean Born charges, since their principal values run from −4.78 to −1.60 for O."]}, "run_times": {"this_property": ["Our DFT code, r²SCAN+U finite-difference Γ-point phonons with their ground state (20 atoms, 90 k-points, spin-polarised): 26 min on 16 vCPUs (AMD EPYC).", "Our DFT code, r²SCAN+U single point with Berry-phase polarisation, 31 runs (20 atoms, 245 k-points, spin-polarised): 26 s to 1.8 min each on 16 vCPUs, summing to 43 min.", "Our DFT code, HSE06 single point (20 atoms, 36 k-points, spin-polarised): 6.8 min on 16 vCPUs (AMD EPYC).", "Our DFT code, HSE06 DFPT permittivity and Born charges with their ground state (20 atoms, 36 k-points, 144-point k-mesh for the field's response in a reduced basis, 2×2×2 k-mesh for the exact exchange in that response, spin-polarised): 1.7 h on 32 vCPUs (AMD EPYC).", "Together these used 74 vCPU-hours."]}}